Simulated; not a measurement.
{"formula": "Na3OCl", "space_group": "Pm-3m", "property": "phonon spectrum", "method": {"name": "harmonic phonons by finite displacements in r²SCAN", "program": "Our DFT code for the forces and phonopy 4.13 for the interpolation, with our own scripts for the force constants and sums", "known_error": "In our tests of r²SCAN, 11 of 136 crystals with a measured structure had an imaginary mode, and in 7 crystals whose lowest mode was at 20i to 73i cm⁻¹, VASP's lay within 9 cm⁻¹ of it."}, "notes": ["The force constants are from frozen waves at 10 distinct wavevectors, on a superlattice that is at least 17 Å across.", "The LO–TO splitting is from Born charges and ε∞ found by perturbation theory in our DFT code with r²SCAN.", "The optical frequencies at Γ are without the shift of the longitudinal modes.", "The zone's boundary is listed only where a wave doubles the cell.", "The dispersion's lines are in the reciprocal axes of the conventional cell, and run from Γ up to the wave that doubles the primitive cell. A point with * is interpolated, which is least sure for the lowest branches, and can make a real mode imaginary. At ζ = 0 the longitudinal modes have their shift for that direction.", "A negative frequency is an imaginary one.", "The remaining notes are on the crystal's structure and ground state.", "The gap in r²SCAN is typically 20 to 30% too narrow, by our tests."], "caution": "Some of these results are doubtful; see the notes after them.", "structure": {"cell": {"a": 4.466}, "sites": [["Na", "3c", 0, 0.5, 0.5], ["O", "1b", 0.5, 0.5, 0.5], ["Cl", "1a", 0, 0, 0]], "relaxed_in": "r²SCAN", "starting_structure": "a measured one from the Crystallography Open Database"}, "values": {"has_imaginary_modes": true, "most_imaginary_frequency_cm-1": -51, "most_imaginary_at": "R", "highest_frequency_cm-1": 478, "optical_frequencies_at_gamma_cm-1": [79, 79, 79, 91, 91, 91, 223, 223, 223, 421, 421, 421], "highest_longitudinal_frequency_at_gamma_cm-1": 478, "frequencies_at_zone_boundary_cm-1": {"R": [-51, -51, -51, 85, 85, 85, 190, 190, 190, 275, 275, 360, 378, 378, 378], "M": [-50, 73, 73, 83, 114, 114, 131, 131, 174, 223, 275, 343, 382, 382, 420], "X": [66, 66, 79, 79, 107, 115, 115, 125, 168, 203, 203, 317, 421, 421, 426]}, "dispersion_cm-1": {"(ζ, 0, 0)": {"ζ = 0": [0, 0, 0, 79, 79, 91, 91, 91, 145, 223, 223, 250, 421, 421, 478], "ζ = 1/8*": [28, 28, 54, 79, 79, 93, 93, 94, 150, 221, 221, 256, 421, 421, 473], "ζ = 1/4": [50, 50, 79, 79, 94, 99, 100, 100, 160, 214, 214, 274, 421, 421, 458], "ζ = 3/8*": [63, 63, 79, 79, 105, 110, 110, 117, 167, 207, 207, 301, 421, 421, 438], "ζ = 1/2": [66, 66, 79, 79, 107, 115, 115, 125, 168, 203, 203, 317, 421, 421, 426]}, "(ζ, ζ, 0)": {"ζ = 0": [0, 0, 0, 79, 79, 91, 91, 91, 145, 223, 223, 250, 421, 421, 478], "ζ = 1/8*": [40, 48, 66, 79, 79, 89, 95, 105, 147, 218, 230, 257, 416, 421, 471], "ζ = 1/4": [58, 74, 75, 80, 90, 100, 103, 128, 170, 205, 247, 278, 403, 421, 448], "ζ = 3/8*": [-21, 73, 82, 83, 101, 111, 123, 130, 186, 208, 267, 314, 389, 412, 420], "ζ = 1/2": [-50, 73, 73, 83, 114, 114, 131, 131, 174, 223, 275, 343, 382, 382, 420]}, "(ζ, ζ, ζ)": {"ζ = 0": [0, 0, 0, 79, 79, 91, 91, 91, 145, 223, 223, 250, 421, 421, 478], "ζ = 1/8*": [51, 51, 79, 79, 80, 82, 107, 107, 144, 228, 228, 258, 416, 416, 469], "ζ = 1/4": [54, 61, 61, 78, 78, 97, 146, 146, 172, 242, 242, 279, 402, 402, 443], "ζ = 3/8*": [-31, -14, -14, 83, 83, 85, 179, 179, 192, 263, 263, 316, 387, 387, 411], "ζ = 1/2": [-51, -51, -51, 85, 85, 85, 190, 190, 190, 275, 275, 360, 378, 378, 378]}}, "density_of_states": {"bin_width_cm-1": 25, "percent_of_modes": [1, 3, 10, 23, 6, 6, 4, 5, 6, 4, 4, 2, 3, 1, 0, 5, 11, 3, 1, 0], "percent_imaginary": 2.4}, "mean_frequency_cm-1": null, "zero_point_energy_meV_per_atom": null, "vibrational_entropy_J_per_K_mol_atoms": null, "isochoric_heat_capacity_J_per_K_mol_atoms": null}, "ground_state": {"method": "r²SCAN", "program": "our DFT code", "energy_above_hull_meV_per_atom": 7, "magnetic_order": "none"}, "notes_on_the_results": {"notes": ["There are imaginary modes at 3 of the 10 wavevectors that were calculated. The lowest calculated mode is 51i cm⁻¹ at R. It has 100% of its kinetic energy on Na. Na moves furthest. So the crystal would distort at 0 K, unless zero-point motion prevents it. Heat can make such a structure stable, which harmonic phonons can't show.", "The sums over the modes don't count as values, since they need every mode to be real. With every imaginary mode, which is 2.4% of all, taken as a real one of the same size, the sums over the zone give a mean frequency of 193 cm⁻¹, a zero-point energy of 36.0 meV per atom, and at 298 K an entropy of 34.4 and a heat capacity of 22.6 J/(K·mol of atoms). The lowest gap in the spectrum runs from 360 to 378 cm⁻¹."]}, "run_times": {"this_property": ["Our DFT code, r²SCAN single point, 10 runs: from 5 s (5 atoms, 256 k-points) to 18 s (10 atoms, 128 k-points) on 4 vCPUs (AMD EPYC), summing to 2.2 min.", "Our DFT code, r²SCAN single point, 15 runs (20 atoms, 64 k-points): 8 to 13 s each on 16 vCPUs (AMD EPYC), summing to 2.6 min.", "Our DFT code, r²SCAN DFPT permittivity and Born charges with their ground state (5 atoms, 256 k-points, further k-points of its own for the field's response): 10 s on 4 vCPUs (AMD EPYC).", "phonopy, phonon spectrum and thermal properties from given force constants (5 atoms): 2 s on 4 vCPUs (AMD EPYC).", "phonopy, phonon density of states from given force constants (5 atoms): 2 s on 4 vCPUs (AMD EPYC).", "phonopy, phonon dispersion from given force constants (5 atoms): 2 s on 4 vCPUs (AMD EPYC).", "Together these used 51 vCPU-minutes."]}}